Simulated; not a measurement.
{"formula": "Al2Sn2S5", "space_group": "Pna2_1", "property": "spontaneous polarisation and its reversal", "method": {"name": "r²SCAN, by the Berry phase along a path from a relaxed non-polar structure, at 0 K", "program": "The DFT code, with our own scripts for that structure, the path, the branch and the barrier", "known_error": "In our tests on 22 ferroelectric phases, the polarisation at 0 K was typically 28% from the one measured at finite temperature and usually too high, by half or more in all five with barriers under 5 meV per atom. At worst it was 6.6 times the measured one in SrBi₂Ta₂O₉ and 3.5 times in Sn₂P₂S₆, or 1.9 and 2.3 times other published values, which we took up only after seeing those misses. No measurement tests the barrier or the field."}, "notes": ["The polarisation by this route is the change from the reference, a non-polar structure halfway to the reversed crystal, on the one branch that the Berry phase follows over 8 points of a path from there to the crystal, which are interpolated and not relaxed. It is the charge that this route carries, and one that moves other atoms, or turns whole molecules, can give another size or the opposite sign.", "The reference was relaxed with its symmetry held, and is given with its own axes, origin and order of sites.", "The reference is the top of the path. Another route could be easier.", "Of six far references that were found, DFT was given only the one that a learned potential, PET-OMat, chose after relaxing each itself. No value here is the potential's.", "References were sought only in the crystal's primitive cell. An antipolar order that needs a larger cell wasn't tried, and could lie far lower, even below the crystal.", "Where a cation has a lone pair, as Pb, Bi and Sn can, r²SCAN can greatly overstate the polar distortion, as it did in PbTiO₃ and Sn₂P₂S₆.", "The values leave out spin–orbit coupling.", "The remaining notes are on the crystal's structure and ground state.", "The gap in r²SCAN is typically 20 to 30% too narrow, by our tests."], "caution": "Some of these results are doubtful; see the notes after them.", "structure": {"cell": {"a": 12.573, "b": 6.327, "c": 10.958}, "sites": [["Al", "4a", 0.1815, 0.1502, 0], ["Al", "4a", 0.2321, 0.6463, 0.1668], ["Sn", "4a", 0.0157, 0.4496, 0.5245], ["Sn", "4a", 0.039, 0.0475, 0.298], ["S", "4a", 0.0084, 0.1409, 0.0586], ["S", "4a", 0.0634, 0.6456, 0.2419], ["S", "4a", 0.172, 0.986, 0.8151], ["S", "4a", 0.2133, 0.4847, 0.6381], ["S", "4a", 0.2269, 0.4893, 0.9837]], "relaxed_in": "r²SCAN", "starting_structure": "a guess, made by putting other elements into another crystal's structure, and relaxing or resizing it with learned potentials"}, "values": {"spontaneous_polarisation_μC_per_cm2": null, "switching_barrier_upper_bound_meV_per_atom": 142, "polar_well_depth_upper_bound_meV_per_atom": 44.9, "ideal_switching_field_upper_bound_MV_per_cm": 216, "polarisation_by_this_route_μC_per_cm2": 18.2, "its_components_along_the_axes_μC_per_cm2": {"c": 18.2}, "quanta_between_branches_μC_per_cm2": {"c": 20.1}, "shifts_along_the_polarisation_Å": {"Al1": 0.31, "Al2": 0.48, "Sn1": -0.25, "Sn2": 0.01, "S1": 0.12, "S2": -0.61, "S3": 0.19, "S4": 0.18, "S5": 0.11}, "reference_band_gap_eV": 0.62, "reference_energy_above_the_crystal_meV_per_atom": 142, "reference_structure": {"space_group": "Pnma", "cell": {"a": 12.293, "b": 10.999, "c": 6.179}, "sites": [["Al", "8d", 0.1816, 0.0755, 0.4727], ["Sn", "4a", 0, 0, 0], ["Sn", "4c", 0.4142, 0.25, 0.0223], ["S", "4b", 0, 0, 0.5], ["S", "4c", 0.1471, 0.25, 0.6348], ["S", "4c", 0.4432, 0.25, 0.4203], ["S", "8d", 0.218, 0.074, 0.1174]]}}, "ground_state": {"method": "r²SCAN", "program": "dft", "energy_above_hull_meV_per_atom": 0, "magnetic_order": "none"}, "notes_on_the_results": {"notes": ["The polarisation is given as this route's and not as the crystal's, since the route carries so little charge for its barrier that a field is unlikely to drive it.", "The shifts of the crystal's sites run from the reference to the crystal, and are measured from the mean of the S atoms. The largest shift in any direction is 1.41 Å, of Al.", "The ideal field comes from the path's steepest slope of the energy against the polarisation, with the whole crystal turning over at once. That is 4.2 times the path's mean slope, against 1.5 in a simple double well. Much of it may therefore arise because the points between the ends aren't relaxed. Real crystals switch at far lower fields, by moving the walls between domains, if they don't break down first.", "The path has a gap at every point that was calculated.", "The search went on to far references, which take a large shear, or a shift of over 1.2 Å for some atom or 0.56 Å as a root mean square. Their paths' values are printed only for comparison, since a real crystal may well not switch by so long a route.", "A far one, in space group Pbcn, lies 44.9 meV per atom above the crystal, which is lower than any near one, and so sets the depth of the polar well. Its unrelaxed path's barrier is 44.9 meV per atom, and it carries 18.2 μC/cm²."]}, "run_times": {"this_property": ["r²SCAN relaxation, 5 runs (36 atoms): from 19 s (54 k-points, 2 steps) to 41 s (12 k-points, 13 steps) on 16 vCPUs (AMD EPYC), summing to 2.3 min.", "r²SCAN single point with band energies, 5 runs (36 atoms): from 8 s (12 k-points, bands at 7 k-points) to 37 s (45 k-points, bands at 55 k-points) on 16 vCPUs (AMD EPYC), summing to 1.8 min.", "r²SCAN single point with Berry-phase polarisation, 8 runs (36 atoms, 24 k-points): 44 to 51 s each on 4 vCPUs (AMD EPYC), summing to 6.5 min.", "r²SCAN single point with Berry-phase polarisation, 11 runs (36 atoms, 36 k-points): 15 to 20 s each on 16 vCPUs (AMD EPYC), summing to 3.4 min.", "The learned potential PET-OMat, screening of polarisation-switching paths (36 atoms, 6 paths): 25 s on 4 vCPUs (Intel Xeon).", "Together these used 2.4 vCPU-hours."]}}